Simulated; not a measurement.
{"formula": "KAg2AcI6", "space_group": "R-3", "property": "orbital make-up of the electronic states", "method": {"name": "r²SCAN+rVV10, with Löwdin's projections of the states", "program": "our DFT code", "known_error": "In our tests on 61 crystals, our DFT code and VASP agreed within 0.05 eV on a centre and 1 point on a share nine times in ten, but another choice of orbitals often changes a share by 10 to 60% of itself, and typically moves a centre by 0.1 eV, or by 0.3 for an early metal's d and 0.7 for a metal's p."}, "notes": ["Our DFT code projects the states on free atoms' orbitals, made orthogonal by Löwdin's method, and our own script averages over energy, so counts and shares are approximate.", "A shell's centre is the mean energy of the middle 80% of its filled states, over all its element's atoms, and its marks are the means around their 10% and 90% points. Its count includes its share of the bonds, so a formally empty shell has one too.", "Energies are from the valence-band top, and states are counted down to −12 eV, or −17 for K 3p, Ac 6d and I 5p. A shell may have gaps between its marks, so its centre is a mean and needn't be a level. Weight in a distant band can pull a mark far out, and the centre too.", "The shares of the highest filled and the lowest empty state are means over any states that are degenerate with them. Those within 0.3 eV can differ, since a flatter band nearby can outweigh that state.", "The d shell of Ac is wide enough to take in part of the neighbours' states, so its weight in the filled states can be too high.", "The f shell of Ac is empty in the free atom, so its count is mixed in from other states, and its weight in the filled states depends much on the projection.", "These states are calculated without spin–orbit coupling, which would split I 5p.", "The remaining notes are on the crystal's structure and ground state.", "r²SCAN+rVV10 puts Cu's and Ag's filled d levels too high, so such a compound's gap is typically 1 to 2 eV too narrow, and can close.", "With spin–orbit coupling a gap in r²SCAN+rVV10 is usually too narrow, so it needn't be nearer the real one than the gap without."], "caution": "Some of these results are doubtful; see the notes after them.", "structure": {"cell": {"a": 8.261, "c": 22.307}, "sites": [["K", "3a", 0, 0, 0], ["Ag", "6c", 0, 0, 0.2368], ["Ac", "3b", 0, 0, 0.5], ["I", "18f", 0.0071, 0.3295, 0.4177]], "relaxed_in": "r²SCAN+rVV10", "starting_structure": "a calculated one from the Alexandria database"}, "values": {"filled_shells": {"K 3p": {"electrons_per_atom": 6.0, "centre_eV": -12.68, "lower_mark_eV": -12.7, "upper_mark_eV": -12.5}, "Ag 4d": {"electrons_per_atom": 9.9, "centre_eV": -2.3, "lower_mark_eV": -3.1, "upper_mark_eV": -0.6}, "Ac 6d": {"electrons_per_atom": 1.7, "centre_eV": null, "lower_mark_eV": null, "upper_mark_eV": -0.6}, "Ac 5f": {"electrons_per_atom": 0.5, "centre_eV": -1.81, "lower_mark_eV": -10.0, "upper_mark_eV": -0.2}, "I 5p": {"electrons_per_atom": 5.4, "centre_eV": -1.28, "lower_mark_eV": -2.9, "upper_mark_eV": -0.2}}, "shares_within_0.3_eV_of_the_valence_band_top_percent": {"I 5p": 75, "Ag 4d": 22, "Ac 5f": 1, "Ac 6d": 1, "the rest": 2}, "shares_within_0.3_eV_of_the_conduction_band_bottom_percent": {"Ac 6d": 53, "I 5p": 6, "the rest": 41}, "shares_of_the_highest_filled_state_percent": {"I 5p": 78, "Ag 4d": 19, "Ac 5f": 1, "Ac 6d": 1, "the rest": 1}, "shares_of_the_lowest_empty_state_percent": {"Ac 6d": 10, "I 5p": 6, "Ag 4d": 1, "the rest": 84}}, "ground_state": {"method": "r²SCAN+rVV10", "program": "our DFT code", "energy_above_hull_meV_per_atom": 100, "magnetic_order": "none"}, "notes_on_the_results": {"notes": ["Part of Ac 6d lies far down, among the s bands, which pull its lower mark down to −11.5 eV, and can pull its centre too, which comes out at −2.85 eV, so neither is given as a value.", "The highest energy at which K 3p holds most of the states is −12.66 eV, and the next band begins 0.85 eV above that.", "The rest of the states lies in shells that aren't named, such as most elements' outer s, or in no orbital, as between the atoms. At the conduction-band bottom it is so large that the named shells are a poor description. Most metals' empty p shells aren't projected on, so their neighbours' counts and shares take in part of that weight.", "The remaining notes are on the crystal's structure and ground state.", "Started from a learned potential's guess instead, DFT relaxes the crystal into another form, with space group R-3 and 41.95 Å³ per atom, which is 29 meV per atom lower, and which the energy above the hull doesn't count."]}, "run_times": {"this_property": ["Our DFT code, r²SCAN+rVV10 single point with density of states (10 atoms, 4×4×4 k-mesh, 8×8×8 k-mesh for the density of states): 67 s on 16 vCPUs (Intel Xeon)."]}}